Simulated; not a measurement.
{"formula": "Ti2AlC", "space_group": "P6_3/mmc", "property": "sound speeds, the Debye temperature, and rough estimates of the thermal conductivity", "method": {"name": "Christoffel's equation for sound, starting from the crystal as relaxed in rev-vdW-DF2", "program": "VASP 6.6.1", "run_in": "rev-vdW-DF2", "by_quantity": ["Debye temperature, longitudinal speed of sound, transverse speed of sound: rev-vdW-DF2, from the elastic constants"], "in_general": "The elastic constants, from strained cells in the ground state's own method, give the speeds and the Debye temperature. Cahill's model gives the conductivity of a glass, and Slack's formula a rough one for the crystal, with no scattering calculated and the anharmonicity guessed from Poisson's ratio. In our test on 51 measured crystals, with r²SCAN's elastic constants, Slack's was typically off by a factor of 2.6, either way. The ground state's own program gives the stresses. Our own scripts fit the elastic constants to them, and apply the published formulas."}, "values": {"longitudinal_sound_speed_of_a_polycrystal_in_km/s": 8.55, "shear_sound_speed_of_a_polycrystal_in_km/s": 5.35, "Debye_mean_of_the_sound_speeds_in_km/s": 5.89, "highest_sound_speed_in_any_direction_in_km/s": 8.72, "lowest_sound_speed_in_any_direction_in_km/s": 5.26, "acoustic_impedance_of_a_polycrystal_in_MRayl": 34.6, "Debye_temperature_from_the_elastic_constants_in_K": 731, "least_lattice_thermal_conductivity_at_300_K_by_Cahill's_model_in_W/(m_K)": 1.38, "lattice_thermal_conductivity_at_300_K_by_Slack's_formula_in_W/(m_K)": null}, "structure": {"cell": {"a": 3.056, "c": 13.663}, "sites": [["Ti", "4f", "1/3", "2/3", 0.5837], ["Al", "2c", "1/3", "2/3", 0.25], ["C", "2a", 0, 0, 0]], "relaxed_in": "rev-vdW-DF2", "starting_structure": "a calculated one from the Materials Project"}, "notes_on_the_results": {"notes": ["Sound, from the elastic constants by VASP's rev-vdW-DF2: in a polycrystal 8.55 km/s lengthwise and 5.35 in shear, from a bulk modulus of 141 GPa, a shear modulus of 116 GPa and a density of 4.05 g/cm³. Its acoustic impedance is 34.6 MRayl.", "The three waves' speeds in km/s are 8.72, 5.50 and 5.26 along a; 8.27, 5.26 and 5.26 along c. Over all directions they range from 5.26 to 8.72.", "Debye temperature: 731 K, from a mean speed of 5.89 km/s, which is over the single crystal's directions and weights the slowest waves most.", "Cahill's model gives 1.38 W/(m K) at 300 K for the conductivity that its lattice would have as a glass, which is roughly the least that it could have.", "In rev-vdW-DF2 it is a metal, whose electrons carry and scatter heat, so Slack's estimate is left out."]}, "run_times": {"this_calculation": ["The learned potential PET-OMat, finite-difference Hessian to precondition DFT's relaxation, 4 runs (8 atoms): 7 to 10 s each on 4 vCPUs (AMD EPYC), summing to 36 s.", "VASP, rev-vdW-DF2 relaxation in a fixed cell for the elastic constants, 4 runs (8 atoms, 2,420 k-points): from 4.4 min (2 steps) to 25 min (3 steps) on 16 vCPUs (Intel Xeon), summing to 56 min.", "Together these used 15 vCPU-hours."]}}